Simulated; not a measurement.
{"formula": "Zr5Cu4Al", "space_group": "P4/mmm", "property": "Bader charges", "method": {"name": "r²SCAN, with Bader's analysis of the density", "program": "our DFT code", "known_error": "In our tests on over 100 crystals, our DFT code's and VASP's mean charges of an element differed by 0.01 e in the median, and by about 0.3 e at most, in perchlorates, where our DFT code's match a calculation with all the electrons."}, "notes": ["Sites are numbered by element in the order of the structure's list, and are given only where an element's atoms differ by 0.05 e or more.", "A Bader charge is not an oxidation state: in a salt it's usually smaller, and in an alloy it also counts how the atoms share the space.", "Our own script averages the atoms' charges, and gives any maximum of the density on a bond between two like atoms of a non-metal or metalloid to those atoms.", "Electrons between the atoms, as in an electride, count as an atom's unless the density has a maximum there.", "The remaining notes are on the crystal's structure and ground state.", "r²SCAN can give a metal moments that are too large, or that the real one lacks, and can choose the wrong order."], "caution": "The crystal's structure or ground state is in some doubt; see the notes after the results.", "structure": {"cell": {"a": 3.206, "c": 17.232}, "sites": [["Zr", "1a", 0, 0, 0], ["Zr", "2g", 0, 0, 0.1937], ["Zr", "2g", 0, 0, 0.3891], ["Cu", "2h", 0.5, 0.5, 0.0985], ["Cu", "2h", 0.5, 0.5, 0.2875], ["Al", "1d", 0.5, 0.5, 0.5]], "relaxed_in": "r²SCAN", "starting_structure": "a calculated one from the Alexandria database"}, "values": {"mean_charges_e": {"Zr": 1.16, "Cu": -1.22, "Al": -0.92}, "charges_of_unlike_sites_e": {"Zr1": 1.24, "Zr2": 1.26, "Zr3": 1.01, "Cu1": -1.25, "Cu2": -1.19}, "mean_basin_volumes_Å3": {"Zr": 16.2, "Cu": 18.6, "Al": 21.7}}, "ground_state": {"method": "r²SCAN", "program": "our DFT code", "energy_above_hull_meV_per_atom": 63, "magnetic_order": "ferromagnetic", "kind_of_order_is_decided_in_this_method": false}, "notes_on_the_results": {"notes": ["The remaining notes are on the crystal's structure and ground state.", "The magnetic order is undecided, since the lowest states are too close to rank with confidence."]}, "run_times": {"this_property": ["Our DFT code, r²SCAN single point with Bader charges (10 atoms, 484 k-points, spin-polarised): 84 s on 4 vCPUs (AMD EPYC)."]}}